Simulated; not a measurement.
{"formula": "RbLi2P", "space_group": "Pmmn", "property": "electric field gradients and quadrupole couplings", "method": {"name": "r²SCAN", "program": "dft", "known_error": "In our tests on 74 crystals, 83 quadrupole couplings of various elements lay typically 10% from the measured ones, and within 25% four times in five, though small ones can be far off."}, "notes": ["The gradients are for atoms at rest. Vzz is the tensor's principal value of largest size. A coupling is the size of eQVzz/h, for the isotope's tabulated quadrupole moment Q (Stone, IAEA, INDC(NDS)-0833, 2021).", "The remaining notes are on the crystal's structure and ground state.", "The gap in r²SCAN is typically 20 to 30% too narrow, by our tests."], "values": {"sites": {"Rb": {"Vzz_1e21_V_per_m2": -4.17, "asymmetry": 0.2, "isotope": "87Rb", "quadrupole_coupling_size_MHz": 13.4, "highest_NQR_line_MHz": 6.77}, "Li": {"Vzz_1e21_V_per_m2": 0.34, "asymmetry": 0.01, "Vzz_axis": "at 83° to its shortest bond (to P)", "isotope": "7Li", "quadrupole_coupling_size_MHz": 0.326, "highest_NQR_line_MHz": 0.163}, "P": {"Vzz_1e21_V_per_m2": 2.86, "asymmetry": 0.46}}}, "structure": {"origin_choice": 2, "cell": {"a": 4.341, "b": 6.784, "c": 6.348}, "sites": [["Rb", "2a", 0.25, 0.25, 0.0949], ["Li", "4e", 0.25, 0.0624, 0.5836], ["P", "2b", 0.25, 0.75, 0.3665]], "relaxed_in": "r²SCAN", "starting_structure": "a calculated one, made by putting other elements into a structure from the Materials Project or the Crystallography Open Database and relaxing it with the learned potential PET-OMat"}, "ground_state": {"method": "r²SCAN", "program": "dft", "energy_above_hull_meV_per_atom": 0, "magnetic_order": "none"}, "notes_on_the_results": {"notes": ["Among the atoms of Li, Vzz lies along 2 different directions."]}, "run_times": {"this_property": ["r²SCAN single point with electric field gradients (8 atoms, 192 k-points): 8 s on 4 vCPUs (Intel Xeon)."]}}